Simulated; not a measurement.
{"material": "amorphous Sn₇₆Zr₁₄In₁₀ oxide", "family": "amorphous oxide semiconductors", "design": {"base": "Sn", "second": "In", "second_percent": 10, "third": "Zr", "third_percent": 14, "fourth": null, "fourth_percent": 0}, "nominal_atomic_percent": {"In": 3.39, "O": 66.1, "Sn": 25.76, "Zr": 4.75}, "method": "The learned potential PET-MAD-S 1.6 cooled 6 melts of about 100 atoms (starting temperature 3100 to 3700 K) at 67 to 82 K/ps, with its pressure corrected to DFT's, to 45% of their starting temperature, and then to 300 K in a few ps. r²SCAN+rVV10 then relaxed each glass's atoms and volume at 0 K. Springs kept the hot anions from pairing. So fast a quench leaves more disorder than a real glass has, and the composition may really crystallise or unmix. VASP then calculated the cells in r²SCAN+rVV10 at one k-point, without spin. A cell counts as relaxed if no force is over 0.15 eV/Å. A learned potential proposes how the ions follow a strain or a field, and directions in which it slides are pinned. That can leave one cell's modulus a fifth too high. The moduli are Voigt's averages, an upper bound. Neighbours are counted within 1.32 times the cation's usual distance to its three nearest anions, and their means are over the cations. The mean bond length averages each kind of bond's median. The formation energy is from the elements' crystals and molecules, whose runs had their own cutoff and k-meshes, with no correction. The electrons' responses are plain r²SCAN's. ε∞ is from our DFT code, by perturbation theory on a 3×3×3 mesh, with the cells as VASP had relaxed them. The ions' part of κ is VASP's, with Born charges from a finite field at one k-point. The spectrum is VASP's, of independent electrons on a 3×3×3 mesh, with the empty bands raised by HSE06's shift. Tauc's line is fitted where α is 30,000 to 200,000 per cm, and no gap is given where it ends well below the cells' lowest transitions. The index is at 633 nm, from our DFT code's ε∞, with that spectrum's dispersion.", "check_against_measurements": {"summary": "Against measurements on dense films and bulk glasses of oxides and oxynitrides, this method's mean error, and its root-mean-square error in a change, were: density 1% low and 5% (45 cases); Young's modulus 18% low and 21% (29 cases); index 1% high and 3% (34 cases); dielectric constant κ 3% low and 37% (76 cases); Tauc gap 13% low and 23% (31 cases, and 1 with no value). Over amorphous materials of all sorts, they were 1% high and 2% for 50 bond lengths, and 1% high and 13% for 53 coordination numbers. No formation energy or thermal conductivity was compared. Those cases had ε∞ from VASP's finite field at one k-point, so the index and κ with our DFT code's ε∞ haven't been compared with measurements.", "properties": {"density": {"bar": "met", "least_change_taken_as_resolved": "12%"}, "Young's modulus": {"bar": "missed, with an error in a change of 21% (23% among films), against a bar of 11% and 64% for predicting no change", "least_change_taken_as_resolved": "26%"}, "refractive index": {"bar": "missed, with an error in a change of 4.1% among films, against a bar of 3.5% and 19% for predicting no change", "least_change_taken_as_resolved": "7%"}, "dielectric constant κ": {"bar": "missed, with an error in a change of 37% (45% among films), against a bar of 15% and 90% for predicting no change", "least_change_taken_as_resolved": "57%"}, "mean bond length": {"bar": "missed, with an error in a change of 2.7% among films, against a bar of 2% and 22% for predicting no change", "least_change_taken_as_resolved": "4%"}, "mean coordination number": {"bar": "missed, with an error in a change of 13% (15% among films), against a bar of 10% and 69% for predicting no change", "least_change_taken_as_resolved": "17%"}}}, "density_g_per_cm3": {"mean": 6.419, "standard_error": 0.041, "cells": 6}, "youngs_modulus_gpa": {"mean": 130.189, "standard_error": 4.406, "cells": 6}, "refractive_index": {"mean": 2.128, "standard_error": 0.014, "cells": 4}, "static_dielectric_constant": {"mean": 14.973, "standard_error": 0.426, "cells": 4}, "tauc_gap_ev": {"mean": 2.671, "standard_error": 0.059, "cells": 4}, "mean_coordination": {"mean": 5.985, "standard_error": 0.051, "cells": 6}, "mean_bond_length_angstrom": {"mean": 2.09, "standard_error": 0.001, "cells": 6}, "formation_energy_ev_per_atom": {"mean": -2.009, "standard_error": 0.016, "cells": 6}, "reuss_lower_bound_on_youngs_modulus_gpa": 122.886, "neighbours": {"In": {"O": {"number": 6.05, "median_distance_angstrom": 2.17}}, "O": {"In": {"number": 0.304, "median_distance_angstrom": 2.17}, "Sn": {"number": 2.271, "median_distance_angstrom": 2.066}, "Zr": {"number": 0.492, "median_distance_angstrom": 2.155}}, "Sn": {"O": {"number": 5.832, "median_distance_angstrom": 2.066}}, "Zr": {"O": {"number": 6.759, "median_distance_angstrom": 2.155}}}, "spectrum": {"note": "Near and below the gap it includes the defect states that so fast a quench leaves.", "photon_energy_ev": [1.7, 2.2, 2.7, 3.2, 3.7, 4.2, 4.7, 5.2, 5.7], "epsilon_2": [0.0, 0.0, 0.027, 0.154, 0.472, 0.76, 1.081, 1.413, 1.764]}, "notes_on_the_results": {"remarks": ["HSE06's highest filled and lowest empty levels at Γ, which may be a defect's, lie 2.76, 2.52, 2.60, 2.46 eV apart in the cells. It puts the six levels on each side of the gap 1.12 eV further apart, on average, than r²SCAN does.", "Tauc's line is fitted to the cells' mean r²SCAN spectrum of independent electrons, raised by that much, where α is 30,000 to 200,000 cm⁻¹. α first reaches 10,000 cm⁻¹ at 3.15 eV and 100,000 cm⁻¹ at 4.60 eV.", "The cells' own indices are 2.103, 2.151, 2.106, 2.152, and those cells' mean density is 6.417 g/cm³."]}, "run_times": ["r²SCAN response to a field in our DFT code, 4 runs (98 to 103 atoms): 27 to 45 s each on one H100."]}